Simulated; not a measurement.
{"formula": "Hf2Ta5Co6", "space_group": "R-3m", "property": "orbital make-up of the electronic states", "method": {"name": "r²SCAN, with Löwdin's projections of the states", "program": "our DFT code", "known_error": "In our tests on 61 crystals, our DFT code and VASP agreed within 0.05 eV on a centre and 1 point on a share nine times in ten, but another choice of orbitals often changes a share by 10 to 60% of itself, and typically moves a centre by 0.1 eV, or by 0.3 for an early metal's d and 0.7 for a metal's p."}, "notes": ["Our DFT code projects the states on free atoms' orbitals, made orthogonal by Löwdin's method, and our own script averages over energy, so counts and shares are approximate.", "A shell's centre is the mean energy of the middle 80% of its filled states, over all its element's atoms, and its marks are the means around their 10% and 90% points. Its count includes its share of the bonds, so a formally empty shell has one too.", "Energies are from the Fermi level, and states are counted down to −12 eV, or −17 for Hf 5d and Ta 5d. A shell may have gaps between its marks, so its centre is a mean and needn't be a level. Weight in a distant band can pull a mark far out, and the centre too.", "Densities of states are of both spins, and are converged to about 5%, except beside narrow peaks and in dips. Those at the Fermi level are averaged over about 0.1 eV, so beside a steep edge they take in its tail.", "The rest of the states lies in shells that aren't named, such as most elements' outer s, or in no orbital, as between the atoms. Most metals' empty p shells aren't projected on, so their neighbours' counts and shares take in part of that weight.", "These states are calculated without spin–orbit coupling, which would split Hf 5d and Ta 5d.", "The remaining notes are on the crystal's structure and ground state.", "r²SCAN puts the magnetic metals Cr, Fe and Co too low in energy beside many of their compounds, so one that has been made can seem unstable, most of all where that element is among its competing phases.", "r²SCAN can give a metal moments that are too large, or that the real one lacks, and can choose the wrong order."], "caution": "The crystal's structure or ground state is in some doubt; see the notes after the results.", "values": {"filled_shells": {"Hf 5d": {"electrons_per_atom": 3.2, "centre_eV": -2.22, "lower_mark_eV": -4.5, "upper_mark_eV": -0.5}, "Ta 5d": {"electrons_per_atom": 4.1, "centre_eV": -2.43, "lower_mark_eV": -4.7, "upper_mark_eV": -0.5}, "Co 3d": {"electrons_per_atom": 7.8, "centre_eV": -2.27, "lower_mark_eV": -3.9, "upper_mark_eV": -0.7}}, "states_at_the_fermi_level_per_eV_per_atom": 0.88, "mean_states_per_eV_per_atom_in_ranges_from_the_fermi_level": {"−1.5 to 0 eV": 1.17, "−0.3 to 0 eV": 0.87, "0 to 0.3 eV": 0.96, "0 to 1.5 eV": 0.84}, "shares_at_the_fermi_level_percent": {"Co 3d": 41, "Ta 5d": 34, "Hf 5d": 13, "the rest": 12}, "states_at_the_fermi_level_per_eV_per_atom_of_its_element": {"Hf 5d": 0.74, "Ta 5d": 0.78, "Co 3d": 0.78}}, "structure": {"cell": {"a": 4.993, "c": 26.525}, "sites": [["Hf", "6c", 0, 0, 0.1659], ["Ta", "3a", 0, 0, 0], ["Ta", "6c", 0, 0, 0.3445], ["Ta", "6c", 0, 0, 0.4491], ["Co", "18h", 0.1617, 0.8383, 0.7432]], "relaxed_in": "r²SCAN", "starting_structure": "a calculated one, made by putting other elements into a structure from the Materials Project or the Crystallography Open Database and relaxing it with the learned potential PET-OMat"}, "ground_state": {"method": "r²SCAN", "program": "our DFT code", "energy_above_hull_meV_per_atom": 107, "magnetic_order": "antiferromagnetic"}, "notes_on_the_results": {"notes": ["Within 1.5 eV of the Fermi level the density of states, per eV and atom and averaged over about 0.1 eV, is highest (1.46) at −1.25 eV. Within 1.5 eV of the Fermi level it is lowest (0.65) at +1.00 eV.", "The remaining notes are on the crystal's structure and ground state.", "In its magnetic order, a distortion strains the crystal by up to 1.0% and shifts atoms by up to 0.04 Å, which is averaged out in the structure that is given."]}, "run_times": {"this_property": ["Our DFT code, r²SCAN single point with density of states (26 atoms, 140 k-points, 832-point k-mesh for the density of states, spin-polarised): 5.8 min on 16 vCPUs (Intel Xeon)."]}}